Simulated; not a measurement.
{"formula": "Rh4Cu3Sb", "space_group": "I4/mmm", "property": "electric field gradients and quadrupole couplings", "method": {"name": "r²SCAN", "program": "dft", "known_error": "In our tests on 74 crystals, 83 quadrupole couplings of various elements lay typically 10% from the measured ones, and within 25% four times in five, though small ones can be far off."}, "notes": ["The gradients are for atoms at rest. Vzz is the tensor's principal value of largest size. A coupling is the size of eQVzz/h, for the isotope's tabulated quadrupole moment Q (Stone, IAEA, INDC(NDS)-0833, 2021). A site's number counts its element's sites in the structure's order.", "Spin–orbit coupling is left out, which can move the gradients at and beside Sb. In our tests it moved some heavy elements' by next to nothing, and Bi's in Bi₂Se₃ by over half."], "caution": "Some of these results are doubtful; see the notes after them.", "values": {"sites": {"Rh": {"Vzz_1e21_V_per_m2": -1.87, "asymmetry": 0.7}, "Cu1": {"Vzz_1e21_V_per_m2": -2.93, "asymmetry": 0.0, "Vzz_axis": "along c (towards a neighbouring Cu)", "isotope": "63Cu", "quadrupole_coupling_size_MHz": 15.6, "highest_NQR_line_MHz": 7.81}, "Cu2": {"Vzz_1e21_V_per_m2": 1.54, "asymmetry": 0.0, "Vzz_axis": "along c", "isotope": "63Cu", "quadrupole_coupling_size_MHz": 8.17, "highest_NQR_line_MHz": 4.09}, "Sb": {"Vzz_1e21_V_per_m2": 1.89, "asymmetry": 0.0, "isotope": "121Sb", "quadrupole_coupling_size_MHz": 24.9, "highest_NQR_line_MHz": 7.46}}}, "structure": {"cell": {"a": 4.315, "c": 11.728}, "sites": [["Rh", "8g", 0, 0.5, 0.1279], ["Cu", "2a", 0, 0, 0], ["Cu", "4e", 0, 0, 0.2438], ["Sb", "2b", 0, 0, 0.5]], "relaxed_in": "r²SCAN", "starting_structure": "a calculated one from the Alexandria database"}, "ground_state": {"method": "r²SCAN", "program": "dft", "energy_above_hull_meV_per_atom": 39, "magnetic_order": "none"}, "notes_on_the_results": {"notes": ["By Löwdin's projections, Cu1's d orbitals hold 9.72 electrons, and dxy + dx²−y² − (dxz + dyz)/2 − dz² is −0.03, with z along the axis of Vzz; Cu2's d orbitals hold 9.70 electrons, and dxy + dx²−y² − (dxz + dyz)/2 − dz² is +0.01, with z along the axis of Vzz. These counts move charge from anions to cations, so they compare only between sites with like neighbours, and to about 0.03 electron. A positive imbalance makes Vzz more positive, but uneven p orbitals, which aren't counted, often outweigh it.", "At Rh and Sb, a coarser mesh of k-points may change the gradient by up to a quarter, or by 0.04 × 10²¹ V/m² where it is small."]}, "run_times": {"this_property": ["r²SCAN single point with electric field gradients (8 atoms, 4,000 k-points): 20 s on 16 vCPUs (AMD EPYC).", "r²SCAN single point with electric field gradients (8 atoms, 1,728 k-points): 32 s on 4 vCPUs (AMD EPYC).", "r²SCAN single point (8 atoms, 864 k-points): 28 s on 4 vCPUs (AMD EPYC).", "Together these used 9.3 vCPU-minutes."]}}